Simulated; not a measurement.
{"formula": "YMnAu4", "space_group": "P4/mmm", "property": "orbital make-up of the electronic states", "method": {"name": "r²SCAN, with Löwdin's projections of the states", "program": "our DFT code", "known_error": "In our tests on 61 crystals, our DFT code and VASP agreed within 0.05 eV on a centre and 1 point on a share nine times in ten, but another choice of orbitals often changes a share by 10 to 60% of itself, and typically moves a centre by 0.1 eV, or by 0.3 for an early metal's d and 0.7 for a metal's p."}, "notes": ["Our DFT code projects the states on free atoms' orbitals, made orthogonal by Löwdin's method, and our own script averages over energy, so counts and shares are approximate.", "A shell's centre is the mean energy of the middle 80% of its filled states, over all its element's atoms, and its marks are the means around their 10% and 90% points. Its count includes its share of the bonds, so a formally empty shell has one too.", "Energies are from the Fermi level, and states are counted down to −12 eV, or −17 for Y 4d. A shell may have gaps between its marks, so its centre is a mean and needn't be a level. Weight in a distant band can pull a mark far out, and the centre too.", "Densities of states are of both spins, and are converged to about 5%, except beside narrow peaks and in dips. Those at the Fermi level are averaged over about 0.1 eV, so beside a steep edge they take in its tail.", "The d shell of Y is wide enough to take in part of the neighbours' states, so its weight in the filled states and at the Fermi level can be too high.", "These states are calculated without spin–orbit coupling, which would split Au 5d.", "The remaining notes are on the crystal's structure and ground state.", "r²SCAN can give a metal moments that are too large, or that the real one lacks, and can choose the wrong order."], "caution": "Some of these results are doubtful; see the notes after them.", "structure": {"cell": {"a": 3.581, "c": 8.868}, "sites": [["Y", "1a", 0, 0, 0], ["Mn", "1d", 0.5, 0.5, 0.5], ["Au", "2g", 0, 0, 0.3454], ["Au", "2h", 0.5, 0.5, 0.1813]], "relaxed_in": "r²SCAN", "starting_structure": "a calculated one from the Open Quantum Materials Database"}, "values": {"filled_shells": {"Y 4d": {"electrons_per_atom": 2.3, "centre_eV": -3.08, "lower_mark_eV": -6.3, "upper_mark_eV": -0.5}, "Mn 3d": {"electrons_per_atom": 5.5, "centre_eV": -3.4, "lower_mark_eV": -5.4, "upper_mark_eV": -1.9}, "Au 5d": {"electrons_per_atom": 9.7, "centre_eV": -4.78, "lower_mark_eV": -6.2, "upper_mark_eV": -3.2}}, "states_at_the_fermi_level_per_eV_per_atom": 0.3, "mean_states_per_eV_per_atom_in_ranges_from_the_fermi_level": {"−1.5 to 0 eV": 0.32, "−0.3 to 0 eV": 0.32, "0 to 0.3 eV": 0.29, "0 to 1.5 eV": 0.38}, "shares_at_the_fermi_level_percent": {"Y 4d": 25, "Mn 3d": 13, "Au 5d": 8, "the rest": 54}, "states_at_the_fermi_level_per_eV_per_atom_of_its_element": {"Y 4d": 0.46, "Mn 3d": 0.23, "Au 5d": 0.037}}, "ground_state": {"method": "r²SCAN", "program": "our DFT code", "energy_above_hull_meV_per_atom": 55, "magnetic_order": "antiferromagnetic"}, "notes_on_the_results": {"notes": ["Within 1.5 eV of the Fermi level the density of states, per eV and atom and averaged over about 0.1 eV, is highest (0.71) at the upper end of that range. Within 1.5 eV of the Fermi level it is lowest (0.28) at −1.25 eV.", "The rest of the states lies in shells that aren't named, such as most elements' outer s, or in no orbital, as between the atoms. At the Fermi level it is so large that the named shells are a poor description. Most metals' empty p shells aren't projected on, so their neighbours' counts and shares take in part of that weight.", "The remaining notes are on the crystal's structure and ground state.", "In its magnetic order, a distortion shifts atoms by up to 0.01 Å, which is averaged out in the structure that is given."]}, "run_times": {"this_property": ["Our DFT code, r²SCAN single point with density of states (24 atoms, 300 k-points, 972-point k-mesh for the density of states, spin-polarised): 2.7 min on 16 vCPUs (AMD EPYC)."]}}